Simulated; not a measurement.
{"material": "amorphous SiO₂/largely crystalline HfO₂ with an oxide layer of 75% Gd and 25% Ra", "family": "dipole layers between amorphous silica and largely crystalline hafnia", "design": {"dopant": "Gd", "codopant": "Ra", "share": 25}, "added_cations_1e14_per_cm2": {"Gd": 5.44, "Ra": 1.81}, "method": "Learned potentials made this structure. NEP89 quenched the two films, and PET-MAD relaxed them, and then, with every mass set to 25 u, melted the middle of the stack at 5000 K, held it at 3200 K for 4.5 ps, cooled it to 1400 K in 9 ps and then to 100 K, and relaxed it. r²SCAN in VASP at 420 eV (PAW, Γ point, dipole correction) then relaxed it for up to 12 steps, towards 0.12 eV/Å. Atoms tagged 0 stayed where the potentials put them, and those tagged 2 moved as one body. A threshold shift is the vacuum step of a blank, which is the same stack with a layer of HfO₂, less this stack's. The learned potential is poor for open 4f shells, so it melted Y in place of Gd, and only the DFT relaxation tells the two apart. There Gd is trivalent, with its 4f electrons held in the core, so their levels are left out of the gap. Our DFT code has no PAW file of Eu, Gd or Yb with 4f in the core, so VASP calculated these cells. The undoped ones are our DFT code's.", "check_against_measurements": "This method missed its check: for six elements, differences between mean shifts were 0.32 V off, where 0.25 was allowed and predicting no change gives 0.44. That supports a large change's direction, and not its size. The other quantities are unchecked. Measured with Gd alone, in other stacks: about −0.35 V from a cap of unknown dose, though +0.11 V without the gate's silicon overlayer (Caraveo-Frescas et al., Applied Physics Letters, 2012). No measured shift was compared for Ra.", "limits": "There is no silicon channel, gate metal or fixed charge, and the layer was put at the interface by hand. The potentials have no explicit long-range electrostatics. PET-MAD's energies favour large dipoles more than r²SCAN's do, so it probably exaggerates differences between layers. The slab's free faces can set its gap. The melt's height is fixed by an assumed volume for each oxide, which the added thickness mostly repeats.", "note": "This is one small glass. Its step scatters from glass to glass by 0.6 to 1.2 V, depending on the layer, so only the mean of many is a prediction. A state's shares are of its weight inside VASP's PAW spheres, and another division would give other shares.", "zero_of_the_shifts": "The blank only adds HfO₂ to HfO₂, which should shift nothing, yet its vacuum step lies 0.26 ± 0.05 V from that of the stack with no layer, for an unknown cause. So the zero of these shifts is unsure by about that much, and those from the blank were mostly more negative than the measured ones.", "threshold_shift_of_all_cells_V": {"mean": -0.665, "standard_error": 0.073, "cells": 128, "mean_from_the_stack_with_no_layer": -0.4}, "r2SCAN": {"vacuum_step_hafnia_less_silica_eV": -0.801, "slab_gap_eV": 4.37, "highest_filled_state_shares": {"O": 0.92, "Si": 0.0, "Hf": 0.03, "Gd": 0.02, "Ra": 0.03}, "lowest_empty_state_shares": {"O": 0.15, "Si": 0.0, "Hf": 0.84, "Gd": 0.0, "Ra": 0.0}, "threshold_shift_V": -1.021, "largest_force_left_eV_per_angstrom": 0.144, "dopants": {"Gd": {"effective_coordination_number": 5.5, "oxygen_bond_angstrom": 2.287, "share_of_its_oxygens_on_Si": 0.46, "share_of_its_oxygens_on_Hf": 0.5}, "Ra": {"effective_coordination_number": 5.6, "oxygen_bond_angstrom": 2.828, "share_of_its_oxygens_on_Si": 0.33, "share_of_its_oxygens_on_Hf": 0.75}}, "Si_O_Si_bridges": 42, "oxygens_on_one_Si": 12, "O_O_bonds": 0}, "structure_from_the_learned_potentials": {"cell_angstrom": [10.5, 10.5, 29.0], "elements": "O O Si O O O O O O Si Si Si Si O O Si O Si O O O Si Si O O Si O O Si O O O O Si O Si Si O O Si O O O O O O O O Si O O O Si O O O O Si Si Si Si O Si Si O O O O O Si O O Hf O O Hf O Hf Hf O O O Hf Hf O O Hf O Hf O Hf O O O Hf O Hf O O O O O Hf O O O O O O O O O O O O O O O O Hf O O Hf Hf O O O Hf O O Hf Hf O O O Hf O O Hf Hf O Hf Hf Hf Gd Ra O Gd O O O Ra Gd Gd O Gd O O O O Gd O O", "tags": "1100100101001000111011101110101010011110011010010110010101100001001110102121212121212111222222121111122122221112111121111112112222112222122121221111111111111111111", "positions_angstrom": [[0.514, 3.349, 12.479], [4.25, 8.439, 9.785], [0.344, 5.976, 6.091], [9.718, 9.804, 5.28], [3.045, 2.391, 12.219], [4.152, 6.838, 7.778], [7.251, 0.693, 5.164], [9.496, 7.257, 10.921], [0.529, 8.757, 7.398], [6.696, 9.956, 11.255], [0.458, 9.596, 8.771], [3.5, 6.407, 6.351], [4.734, 6.177, 15.185], [6.832, 5.11, 6.641], [0.654, 3.058, 7.823], [5.507, 4.121, 6.51], [6.81, 10.251, 9.672], [9.543, 8.854, 11.16], [7.985, 5.722, 9.038], [6.113, 8.684, 7.784], [1.998, 2.185, 9.906], [5.199, 3.613, 9.683], [8.413, 6.038, 10.596], [4.323, 5.068, 5.894], [0.096, 9.47, 12.225], [0.172, 10.292, 13.675], [3.254, 0.062, 11.016], [5.189, 3.599, 8.018], [0.643, 2.086, 9.097], [5.562, 2.706, 5.638], [9.3, 4.791, 11.124], [8.28, 10.356, 7.367], [6.62, 0.927, 11.982], [6.818, 10.139, 8.051], [4.544, 0.043, 5.248], [1.744, 2.533, 13.178], [3.219, 1.655, 10.794], [5.733, 8.901, 11.964], [9.633, 9.483, 9.683], [5.759, 1.071, 5.801], [3.595, 9.379, 7.398], [2.929, 7.956, 11.885], [6.61, 3.33, 10.584], [9.48, 6.137, 7.021], [4.524, 2.167, 10.049], [8.721, 3.647, 7.372], [3.735, 7.748, 5.389], [1.646, 9.007, 9.708], [0.486, 8.895, 5.764], [9.959, 2.404, 10.164], [7.115, 6.408, 11.473], [1.92, 6.02, 6.569], [4.563, 8.34, 8.202], [8.474, 2.677, 12.346], [1.916, 9.595, 5.32], [5.327, 6.539, 13.674], [0.292, 7.362, 5.195], [2.932, 9.006, 10.692], [6.856, 2.579, 12.003], [8.717, 0.44, 5.896], [3.476, 9.358, 5.77], [0.119, 4.393, 5.612], [10.071, 3.192, 6.607], [9.72, 3.3, 11.497], [9.642, 1.796, 5.894], [0.574, 0.648, 8.394], [0.835, 9.254, 14.728], [1.193, 1.039, 13.483], [4.565, 4.933, 10.311], [8.234, 5.179, 7.508], [8.122, 9.315, 11.811], [5.866, 0.78, 7.397], [6.593, 5.811, 22.309], [10.055, 3.097, 19.914], [4.844, 6.925, 22.018], [6.574, 6.661, 18.123], [6.592, 4.438, 23.781], [4.967, 4.32, 19.724], [1.346, 3.148, 23.409], [10.244, 8.259, 19.552], [3.095, 4.439, 23.78], [6.627, 0.258, 20.051], [8.345, 8.398, 23.405], [4.548, 2.622, 15.032], [1.347, 9.653, 21.822], [8.304, 5.464, 18.0], [8.321, 4.135, 19.682], [1.75, 2.824, 18.497], [3.093, 5.811, 22.307], [3.094, 9.688, 23.781], [10.094, 0.565, 22.305], [10.094, 4.441, 23.782], [3.095, 1.998, 23.836], [6.595, 7.248, 23.834], [9.998, 6.708, 18.265], [1.346, 4.402, 21.825], [1.472, 3.666, 16.355], [0.311, 7.624, 16.725], [4.73, 0.771, 14.314], [6.685, 5.59, 20.139], [6.672, 3.014, 19.946], [8.343, 4.403, 21.826], [8.345, 3.147, 23.409], [3.076, 5.086, 20.165], [10.094, 2.0, 23.833], [3.094, 7.247, 23.832], [4.844, 1.676, 22.019], [10.094, 7.251, 23.833], [6.213, 1.999, 16.222], [3.205, 6.772, 15.247], [8.201, 2.806, 18.023], [8.343, 9.652, 21.821], [6.336, 8.242, 19.393], [10.021, 0.198, 20.138], [4.745, 0.011, 18.027], [3.07, 8.392, 19.44], [8.344, 6.927, 22.018], [10.076, 5.637, 20.136], [0.001, 2.476, 16.338], [6.559, 1.64, 18.362], [5.063, 5.422, 18.148], [8.345, 8.004, 17.88], [1.382, 9.433, 19.734], [6.594, 0.562, 22.309], [8.275, 0.167, 17.963], [3.093, 0.404, 20.2], [10.094, 9.691, 23.775], [1.346, 8.398, 23.405], [4.844, 9.649, 21.824], [1.346, 1.679, 22.018], [8.315, 9.428, 19.537], [3.13, 1.353, 18.308], [4.845, 4.4, 21.823], [6.595, 1.998, 23.835], [6.595, 9.689, 23.78], [4.845, 8.395, 23.408], [3.166, 2.058, 16.421], [8.344, 1.679, 22.018], [3.094, 0.562, 22.309], [1.21, 4.345, 19.723], [1.344, 6.928, 22.017], [4.747, 9.418, 19.731], [10.093, 5.813, 22.309], [4.845, 3.147, 23.407], [0.922, 6.927, 14.768], [3.503, 9.437, 15.579], [0.881, 5.154, 17.884], [10.103, 1.587, 18.346], [9.13, 7.324, 14.461], [5.844, 6.911, 16.195], [9.247, 0.235, 14.325], [8.453, 4.06, 15.465], [9.116, 8.987, 15.935], [4.809, 6.742, 11.482], [1.456, 0.069, 18.076], [7.23, 7.7, 13.474], [4.654, 2.584, 18.723], [6.173, 2.962, 13.421], [2.409, 3.276, 14.443], [7.068, 9.217, 15.013], [6.896, 0.698, 14.411], [0.419, 4.928, 15.244], [4.789, 4.576, 15.395]]}, "structure_after_r2SCAN": {"cell_angstrom": [10.5, 10.5, 29.0], "elements": "O O Si O O O O O O Si Si Si Si O O Si O Si O O O Si Si O O Si O O Si O O O O Si O Si Si O O Si O O O O O O O O Si O O O Si O O O O Si Si Si Si O Si Si O O O O O Si O O Hf O O Hf O Hf Hf O O O Hf Hf O O Hf O Hf O Hf O O O Hf O Hf O O O O O Hf O O O O O O O O O O O O O O O O Hf O O Hf Hf O O O Hf O O Hf Hf O O O Hf O O Hf Hf O Hf Hf Hf Gd Ra O Gd O O O Ra Gd Gd O Gd O O O O Gd O O", "tags": "1100100101001000111011101110101010011110011010010110010101100001001110102121212121212111222222121111122122221112111121111112112222112222122121221111111111111111111", "positions_angstrom": [[0.56, 3.365, 12.33], [4.236, 8.44, 9.773], [0.344, 5.976, 6.091], [9.718, 9.804, 5.28], [3.093, 2.384, 12.161], [4.152, 6.838, 7.778], [7.251, 0.693, 5.164], [9.484, 7.241, 10.862], [0.529, 8.757, 7.398], [6.697, 9.94, 11.243], [0.458, 9.596, 8.771], [3.5, 6.407, 6.351], [4.667, 6.052, 15.076], [6.832, 5.11, 6.641], [0.654, 3.058, 7.823], [5.507, 4.121, 6.51], [6.813, 10.237, 9.66], [9.518, 8.832, 11.122], [7.954, 5.744, 9.008], [6.113, 8.684, 7.784], [2.037, 2.158, 9.871], [5.189, 3.526, 9.661], [8.403, 6.029, 10.561], [4.323, 5.068, 5.894], [0.117, 9.439, 12.136], [0.186, 10.274, 13.572], [3.222, 0.019, 11.043], [5.189, 3.599, 8.018], [0.668, 2.079, 9.087], [5.562, 2.706, 5.638], [9.321, 4.776, 11.004], [8.28, 10.356, 7.367], [6.668, 0.929, 11.925], [6.818, 10.139, 8.051], [4.544, 0.043, 5.248], [1.744, 2.528, 13.056], [3.252, 1.6, 10.759], [5.71, 8.888, 11.924], [9.613, 9.471, 9.646], [5.759, 1.071, 5.801], [3.595, 9.379, 7.398], [2.877, 7.878, 11.839], [6.627, 3.302, 10.507], [9.48, 6.137, 7.021], [4.574, 2.04, 9.99], [8.721, 3.647, 7.372], [3.735, 7.748, 5.389], [1.646, 8.995, 9.682], [0.486, 8.895, 5.764], [9.957, 2.358, 10.125], [7.1, 6.353, 11.438], [1.92, 6.02, 6.569], [4.563, 8.34, 8.202], [8.484, 2.713, 12.305], [1.916, 9.595, 5.32], [5.189, 6.406, 13.542], [0.292, 7.362, 5.195], [2.912, 8.972, 10.688], [6.87, 2.581, 11.942], [8.717, 0.44, 5.896], [3.476, 9.358, 5.77], [0.119, 4.393, 5.612], [10.071, 3.192, 6.607], [9.722, 3.296, 11.427], [9.642, 1.796, 5.894], [0.574, 0.648, 8.394], [0.829, 9.243, 14.634], [1.175, 1.04, 13.335], [4.465, 4.787, 10.307], [8.234, 5.179, 7.508], [8.11, 9.28, 11.789], [5.866, 0.78, 7.397], [6.482, 5.662, 22.05], [9.954, 2.995, 19.671], [4.734, 6.776, 21.759], [6.514, 6.567, 17.936], [6.481, 4.289, 23.522], [4.838, 4.246, 19.462], [1.235, 2.999, 23.15], [10.182, 8.138, 19.353], [2.984, 4.29, 23.521], [6.526, 0.152, 19.833], [8.234, 8.249, 23.146], [4.476, 2.541, 14.854], [1.236, 9.504, 21.563], [8.215, 5.36, 17.79], [8.209, 4.01, 19.437], [1.674, 2.726, 18.258], [2.982, 5.662, 22.047], [2.983, 9.539, 23.522], [9.984, 0.416, 22.046], [9.983, 4.292, 23.523], [2.984, 1.849, 23.576], [6.484, 7.099, 23.575], [9.907, 6.597, 18.085], [1.235, 4.253, 21.566], [1.364, 3.605, 16.158], [0.254, 7.539, 16.599], [4.759, 0.759, 14.084], [6.589, 5.482, 19.892], [6.527, 2.93, 19.708], [8.232, 4.254, 21.567], [8.234, 2.998, 23.149], [2.963, 4.979, 19.935], [9.984, 1.851, 23.574], [2.983, 7.098, 23.572], [4.734, 1.527, 21.759], [9.984, 7.102, 23.574], [6.111, 1.951, 16.084], [3.167, 6.672, 15.206], [8.078, 2.691, 17.828], [8.232, 9.503, 21.562], [6.21, 8.15, 19.154], [9.915, 0.066, 19.91], [4.676, -0.052, 17.818], [2.98, 8.283, 19.224], [8.233, 6.778, 21.758], [9.973, 5.51, 19.911], [-0.081, 2.405, 16.097], [6.416, 1.553, 18.166], [4.937, 5.412, 17.937], [8.268, 7.888, 17.749], [1.3, 9.32, 19.483], [6.483, 0.413, 22.049], [8.177, 0.042, 17.741], [2.988, 0.29, 19.952], [9.983, 9.542, 23.515], [1.235, 8.249, 23.146], [4.733, 9.5, 21.565], [1.235, 1.53, 21.759], [8.22, 9.329, 19.322], [3.026, 1.24, 18.045], [4.734, 4.251, 21.564], [6.484, 1.849, 23.575], [6.484, 9.54, 23.521], [4.734, 8.246, 23.148], [3.078, 1.853, 16.161], [8.233, 1.53, 21.758], [2.983, 0.413, 22.05], [1.107, 4.221, 19.484], [1.233, 6.779, 21.757], [4.635, 9.324, 19.49], [9.983, 5.664, 22.05], [4.734, 2.998, 23.148], [0.883, 6.853, 14.63], [3.533, 9.396, 15.314], [0.79, 5.062, 17.682], [10.0, 1.483, 18.087], [9.08, 7.283, 14.366], [5.892, 6.791, 15.957], [9.242, 0.19, 14.176], [8.285, 4.024, 15.316], [9.122, 8.978, 15.837], [4.763, 6.632, 11.405], [1.367, -0.042, 17.843], [7.111, 7.619, 13.511], [4.512, 2.518, 18.476], [6.153, 3.004, 13.318], [2.372, 3.298, 14.318], [7.013, 9.206, 14.984], [6.928, 0.692, 14.344], [0.316, 4.86, 15.073], [4.747, 4.464, 15.302]]}, "run_times": ["melt and quench of 2 cells with the learned potential PET-MAD, 64 runs (163 atoms): 2,218 to 5,334 s each on 4 vCPUs (AMD EPYC, Intel Xeon).", "r²SCAN relaxation in VASP, 128 runs (163 atoms): 1,166 to 4,806 s each on 16 vCPUs (AMD EPYC, Intel Xeon).", "HSE06 single point in VASP, 4 runs (163 atoms): 1,309 to 2,585 s each on 16 vCPUs (AMD EPYC, Intel Xeon)."]}